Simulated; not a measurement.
{"step": "N2H4* → 2 NH2*", "covered_by": "N(CH3)2*, 5 in the cell, or 4.5 a nm²", "face": "Mo(110)", "about": "Part of a network of reactions for the thermal atomic layer deposition of Mo on itself. The slab was cut from the crystal at rev-vdW-DF2's lattice (a = 3.149 Å), and is 6.7 Å thick, with its lowest 50% of atoms held. In rev-vdW-DF2's tests of this slab with Cl, CO and an adatom, a finer k-mesh than the energies' moved an energy of adsorption by up to 0.03 eV (1.5%), a wider cell (where the site was the same) by 0.02 eV (0.8%), and more held layers by 0.02 eV (0.9%), where the percentages are of those energies' mean size. ", "method": "Plane-wave PAW DFT in our DFT code. rev-vdW-DF2 made the structures and vibrations, from starts that learned potentials proposed, and r²SCAN+rVV10, optB88-vdW and RPBE are single points on those structures. optB88-vdW is close kin to rev-vdW-DF2, so their agreement shows little. RPBE has no dispersion, so it binds large fragments too weakly, to the slab and to each other. A star marks what is adsorbed. Energies are electronic, with no zero-point energy unless they say so. PET-MAD ran with D3 dispersion. The slab is Mo64, with its lowest 32 atoms held, in a cell of 1.12 nm² by 25 Å, with a dipole correction. Its k-mesh is 2×2 shifted for structures and 3×3 for energies, which are extrapolated from a Gaussian smearing of 0.2 eV. Each energy had a search for lower electronic states. rev-vdW-DF2's also tested for a magnet, and the other methods have spin only where it found one. In a bond or a structure the slab's atoms are marked (s) and the layer's (l), and z is from the slab's highest atom under the layer alone. Atoms count as bonded within 1.22 times the sum of their covalent radii plus 0.1 Å, and hollows of different stacking aren't told apart. Wavenumbers are with the slab held still, so by the reduced mass the stretch of a bond to one of its atoms is too low, by up to about half where that atom is much the lighter. The layer is held still too, so the stretch of a heavy atom's bond to one of its light atoms can be several times too low. The layer's copies are spectators, and whatever the equation names is added to them. Every structure has that same count, which stay whole on the slab but are arranged anew, and its energy is taken against the layer alone, as its own search arranged it, which needn't be the lowest way. What is added can squeeze the spectators into the rest of a small cell, which can cost more than on a wide face at this coverage. Only a metal atom that is added, bare or in a complex, may bond to spectators, and not if one of its ligands is their like. Any other bond to one counts as another species, and so as another step. Whether such a layer would form, or last at a process's temperature, isn't tested here. Each reactant and product is at its lowest found, in a cell of its own with the whole layer.", "the_layer_alone_in_rev-vdW-DF2": {"copies_by_their_bonds": {"N to 2 Mo": 3, "H to 1 Mo; N to 2 Mo": 2}}, "search": "The learned potential PET-MAD began 18 scans and 40 guesses with the bonds half made, tried tops in 112 further arrangements of the spectators, and refined the lowest. DFT tried 2 of its lowest paths, and a lower one may exist. Moves between sites, of the spectators too, are taken to be faster than the step.", "known_errors": ["Against 15 barriers of small molecules on Ru, Rh, Ir and NiAl, derived from measurements (three are those of functionals that match molecular beams, one of them RPBE), the mean absolute error was 0.41 eV (46% of the mean size) in rev-vdW-DF2, 0.50 (55%) in r²SCAN+rVV10, 0.35 (39%) in optB88-vdW and 0.16 (18%) in RPBE. On average rev-vdW-DF2 put the 7 from the gas 0.56 eV (77%) too low, the 5 splittings on the surface 0.29 eV (31%) too low and the 3 recombinations 0.28 eV (22%) too high. In rev-vdW-DF2, 29 differences between them of over 0.2 eV (0.87 on average) were 58% off, and 86% had the right sign. So rev-vdW-DF2 missed our pass mark (0.2 eV and 25%, with differences under 50% off and 85% right in sign). RPBE met it. Trends between faces are barely tested. No measured case had a halogen, a precursor or a large ligand, or was on Mo or a silicide.", "That check is of clean faces. Among spectators only two values were checked, water's binding among O on Ru and CO's barrier to burning among O on Rh (with 0.44 of a layer, against the measured 0.5), and the mean absolute error was 0.18 eV (20% of the mean size) in rev-vdW-DF2, 0.33 (37%) in r²SCAN+rVV10, 0.18 (21%) in optB88-vdW and 0.27 (30%) in RPBE. These are too few for a pass.", "A lower arrangement may exist. A fragment that is no step's reactant has seldom had such a start.", "Of 161 random states and tops on covered faces, a search twice as long from another seed found one lower by over 0.1 eV for 29 (18%), by 1.12 eV at most, and only a higher one for 25. It found one for 1 of the 2 that had none.", "In 14 random cases with no spin in the narrower cells, VASP's r²SCAN+rVV10 gave the saddles' heights over their two ends within 0.008 eV of this program's on average (1.0% of their mean size), and 0.04 eV at worst."], "outcome": "The top is a saddle that was converged on DFT's forces, with a negative curvature along its mode. DFT relaxations from its two sides gave the structures before and after it. Those could stop at 0.05 eV/Å, so either may be a shelf and no true minimum.", "top_above_the_reactants_eV": {"covered": {"rev-vdW-DF2": 0.83, "r²SCAN+rVV10": 0.9, "optB88-vdW": 0.86, "RPBE": 1.26, "range": "0.43 eV, 45% of their mean size (0.07 eV without RPBE)"}, "clean": {"rev-vdW-DF2": 0.28, "r²SCAN+rVV10": 0.39, "optB88-vdW": 0.24, "RPBE": 0.27}}, "top_above_the_free_molecule_eV": {"covered": {"rev-vdW-DF2": 0.14, "r²SCAN+rVV10": 0.13, "optB88-vdW": 0.05, "RPBE": 1.4, "range": "1.35 eV, 314% of their mean size (0.09 eV without RPBE)", "signs": "agree"}, "clean": {"rev-vdW-DF2": -1.45, "r²SCAN+rVV10": -1.49, "optB88-vdW": -1.47, "RPBE": -0.64}}, "top_above_the_products_eV": {"covered": {"rev-vdW-DF2": 3.72, "r²SCAN+rVV10": 3.99, "optB88-vdW": 3.75, "RPBE": 3.51, "range": "0.48 eV, 13% of their mean size (0.27 eV without RPBE)"}, "clean": {"rev-vdW-DF2": 2.93, "r²SCAN+rVV10": 3.17, "optB88-vdW": 2.94, "RPBE": 2.84}}, "reaction_energy_eV": {"covered": {"rev-vdW-DF2": -2.89, "r²SCAN+rVV10": -3.08, "optB88-vdW": -2.89, "RPBE": -2.25, "range": "0.83 eV, 30% of their mean size (0.19 eV without RPBE)", "signs": "agree"}, "clean": {"rev-vdW-DF2": -2.65, "r²SCAN+rVV10": -2.78, "optB88-vdW": -2.7, "RPBE": -2.57}}, "rise_of_the_top_from_the_clean_face_eV": {"rev-vdW-DF2": 1.59, "r²SCAN+rVV10": 1.62, "optB88-vdW": 1.52, "RPBE": 2.04, "range": "0.52 eV, 31% of their mean size (0.10 eV without RPBE)", "signs": "agree"}, "rates": {"about": "By transition-state theory, at kT/h over the highest in free energy of the top and the two sides, with no tunnelling, diffusion or count of equivalent paths. Where two fragments meet, a constant is per site, and is to be multiplied by both coverages. The adsorbate's atoms vibrate harmonically on a rigid slab, with imaginary modes and those under 50 cm⁻¹ raised to that, which understates the entropy of what is loosely bound. They leave out the layer's own vibrations and the entropy of its arrangements.", "°C": [200, 300, 400], "forward": {"rev-vdW-DF2_zero_point_change_to_the_top_eV": -0.09, "rev-vdW-DF2_prefactor_over_the_top_at_300_°C_per_s": "1.9e+12", "log10_rate_constant_per_s": {"rev-vdW-DF2": [4.3, 5.7, 6.7], "r²SCAN+rVV10": [3.5, 5.1, 6.2], "optB88-vdW": [4.0, 5.5, 6.5], "RPBE": [-0.2, 2.0, 3.6], "range": [4.5, 3.7, 3.1], "range_without_RPBE": [0.8, 0.6, 0.5]}}, "backward": {"rev-vdW-DF2_zero_point_change_to_the_top_eV": -0.01, "rev-vdW-DF2_prefactor_over_the_top_at_300_°C_per_s": "1.4e+13", "log10_rate_constant_per_s": {"rev-vdW-DF2": [-26.4, -19.5, -14.6], "r²SCAN+rVV10": [-29.3, -21.9, -16.6], "optB88-vdW": [-26.7, -19.7, -14.8], "RPBE": [-24.2, -17.6, -13.0], "range": [5.1, 4.3, 3.6], "range_without_RPBE": [2.9, 2.4, 2.0]}}, "from_the_gas": {"about": "Of an ideal gas that is trapped at every collision, and then either leaves or takes this step, on 15 sites a nm². It assumes a free way to where the path begins, which may be a ready hole in the layer, so the real chance may be orders of magnitude lower.", "collisions_per_site_and_s_at_10_Pa": [14000.0, 13000.0, 12000.0], "log10_chance_per_collision_if_the_way_in_is_free": {"rev-vdW-DF2": [-5.4, -5.0, -4.8], "r²SCAN+rVV10": [-5.3, -5.0, -4.7], "optB88-vdW": [-4.4, -4.3, -4.1], "RPBE": [-18.8, -16.2, -14.3], "range": [14.4, 11.9, 10.2], "range_without_RPBE": [1.0, 0.7, 0.7]}}}, "in_rev-vdW-DF2": {"apart": {"N2H4*": "N to 1 Mo", "NH2*": "N to 2 Mo"}, "along_the_path": {"before": {"eV_against_the_top_on_the_structures_mesh": -0.45, "parting_N1–N4_Å": 1.44, "bonded": "N to 1 Mo (×2)"}, "top": {"eV_against_the_top_on_the_structures_mesh": 0.0, "parting_N1–N4_Å": 1.81, "bonded": "N to 1 Mo (×2)"}, "after": {"eV_against_the_top_on_the_structures_mesh": -3.21, "parting_N1–N4_Å": 2.67, "bonded": "N to 2 Mo (×2)"}}, "at_the_top": {"bonds_to_the_slab_Å": {"N1–Mo(s)": [2.22], "N4–Mo(s)": [2.14]}, "own_bonds_Å": {"N1–H2": 1.02, "N1–H3": 1.03, "N1–N4": 1.81, "N4–H5": 1.03, "N4–H6": 1.03}, "bader_charge_e": -0.27, "bader_charges_e": {"N1": -0.82, "H2": 0.35, "H3": 0.34, "N4": -0.85, "H5": 0.36, "H6": 0.35}, "work_function_eV": {"the_layer_alone": 3.07, "with_it": 2.72}, "wavenumbers_cm-1": "582i 116 166 239 294 402 496 501 784 853 948 1007 1426 1449 3240 3273 3378 3386", "to_the_nearest_spectators_Å": ["H3–H(l) 1.81", "H2–H(l) 1.93", "H6–H(l) 1.98"], "structure_Å": "N1 0.00 0.00 1.88; H2 -0.17 0.96 2.18; H3 0.35 -0.53 2.69; N4 -1.75 -0.47 1.81; H5 -1.75 -1.38 2.27; H6 -2.21 0.22 2.42; Mo(s) 1.20 -0.32 0.03; Mo(s) -1.57 -0.39 -0.32; H(l) 1.55 -1.82 3.08; H(l) 0.97 2.47 1.77; H(l) -3.95 1.12 2.71"}}, "notes": ["In RPBE the reactant lies above the free molecule at this structure, so barriers and rates from that state mean little there."], "doubts": ["The barrier to getting through the layer from the gas has no estimate here, and may be what limits this step."], "run_times": ["a search for a fragment's layers with the learned potential PET-MAD (136 atoms): 2,316 s on 16 vCPUs (AMD EPYC).", "anneals by molecular dynamics, and relaxations with a learned potential, and not DFT (109 atoms): 113 s on one shared H100.", "relaxations with a learned potential, and not DFT (109 atoms): 2 s on one shared H100.", "rev-vdW-DF2 relaxation of a slab in our DFT code, 5 runs (109 atoms): 74 to 183 s each on 16 vCPUs (AMD EPYC).", "rev-vdW-DF2 single point on a slab in our DFT code, with a search for lower electronic states, 3 runs (109 to 115 atoms): 50 to 959 s each on 16 vCPUs (AMD EPYC, Intel Xeon).", "a search for a fragment's poses with the learned potential PET-MAD (70 atoms): 176 s on 16 vCPUs (AMD EPYC).", "a search for a step's saddles with the learned potential PET-MAD, 2 runs (70 to 115 atoms): 758 to 2,516 s each on 16 vCPUs (AMD EPYC).", "a search for a fragment's poses among spectators with the learned potential PET-MAD (115 atoms): 798 s on 16 vCPUs (Intel Xeon).", "rev-vdW-DF2 search for a saddle and its ends in our DFT code, with the learned potential PET-MAD choosing the steps (115 atoms): 1,475 s on 16 vCPUs (Intel Xeon).", "r²SCAN+rVV10 single point on a slab in our DFT code, with a search for lower electronic states, 2 runs (109 to 115 atoms): 133 to 173 s each on 16 vCPUs (AMD EPYC).", "optB88-vdW single point on a slab in our DFT code, with a search for lower electronic states, 2 runs (109 to 115 atoms): 53 to 90 s each on 16 vCPUs (AMD EPYC, Intel Xeon).", "RPBE single point on a slab in our DFT code, with a search for lower electronic states, 2 runs (109 to 115 atoms): 45 to 128 s each on 16 vCPUs (AMD EPYC, Intel Xeon).", "rev-vdW-DF2 force constants of an adsorbate by finite differences in our DFT code (115 atoms): 562 s on 16 vCPUs (AMD EPYC)."]}